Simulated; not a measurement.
{"formula": "BaAg2GeTeS3", "space_group": "P1", "property": "large polarons", "method": {"name": "r²SCAN+rVV10, by Fröhlich's model and Feynman's solution of it, from the band masses, the Born charges and the vibrations at Γ, with the response to a field in r²SCAN", "program": "dft", "known_error": "In our tests on six simple semiconductors and halides, the electrons' coupling lay within 20% of the value that follows from measurements in five (listed by Devreese, arXiv:cond-mat/0004497) and was half of it in CuCl (whose measured phonon we took from memory), and holes, edges of d or f bands and compounds of Pb, Bi or Po weren't tested."}, "notes": ["Spin–orbit coupling is left out. Where an edge is made of the levels of Te, other than s levels, it can change that carrier's mass severalfold, and the other values change with the mass.", "Masses are in electron masses, at the polar phonons' energy from each band edge, and α is the Fröhlich coupling. The model leaves out short-range forces, which can trap a carrier whatever its α.", "Here k is in the reciprocal vectors of the cell that is given.", "The remaining notes are on the crystal's structure and ground state.", "r²SCAN+rVV10 puts Cu's and Ag's filled d levels too high, so such a compound's gap is typically 0.6 to 1.1 eV too narrow, and can close."], "caution": "Some of these results are doubtful; see the notes after them.", "structure": {"cell": {"a": 6.277, "b": 6.355, "c": 6.509, "alpha": 112.88, "beta": 114.03, "gamma": 98.78}, "sites": [["Ag", "1a", 0, 0, 0], ["Ag", "1a", 0.4074, 0.3532, 0.0298], ["Ba", "1a", 0.2233, 0.6607, 0.5462], ["Ge", "1a", 0.6632, 0.1142, 0.4728], ["Te", "1a", 0.0145, 0.497, 0.9019], ["S", "1a", 0.3162, 0.1445, 0.4726], ["S", "1a", 0.6607, 0.1095, 0.1278], ["S", "1a", 0.7252, 0.79, 0.5029]], "relaxed_in": "r²SCAN+rVV10", "starting_structure": "a calculated one from the Open Quantum Materials Database"}, "values": {"electron_frohlich_coupling": null, "electron_polaron_binding_meV": null, "electron_polaron_mass_m_e": null, "hole_frohlich_coupling": null, "hole_polaron_binding_meV": null, "hole_polaron_mass_m_e": null, "mean_longitudinal_polar_phonon_meV": null}, "ground_state": {"method": "r²SCAN+rVV10", "program": "dft", "energy_above_hull_meV_per_atom": 50, "magnetic_order": "none"}, "notes_on_the_results": {"notes": ["A polar vibration is so soft that the coupling depends on small errors in the forces. The lowest polar one lies at 34 cm⁻¹, and its kinetic energy is 81% Ag. Adding (2.5 meV)² to the square of each vibration's energy changes the coupling by more than our limit of 8%.", "ε∞ is 6.81 and ε₀ is 14.3, and 1/ε∞ − 1/ε₀, as a mean over directions, is 0.0752. The longitudinal polar modes that screen most lie between 5 and 49 meV. One mean stands for them only roughly. Of all this, only ε∞ counts as a value.", "Electrons, at the zone-boundary point k = (0.5, 0.5, −0.5): the conductivity mass is 0.51, and α uses ⟨√m⟩² = 0.51. Summed over the polar modes, α is 1.64, and with a mean phonon of 17 meV the length √(ħ/2mω) is 20.9 Å. The polaron is bound by 28.4 meV, and its mass is 0.69. None of these numbers for the electrons counts as a value, since they rest on that soft vibration.", "Holes, at the zone-boundary point k = (0.5, 0.5, −0.5): the conductivity mass is 0.45, and α uses ⟨√m⟩² = 0.48. Summed over the polar modes, α is 1.57, and with a mean phonon of 17 meV the length √(ħ/2mω) is 21.5 Å. The polaron is bound by 27.5 meV, and its mass is 0.62. By direction and band, the masses run from about 0.30 to 0.92 or more, so one mass stands for them only roughly. None of these numbers for the holes counts as a value, since they rest on that soft vibration.", "With so narrow a calculated gap, ε∞ and a light band's mass can be far off, and the polarons' values with them."]}, "run_times": {"this_property": ["r²SCAN+rVV10 finite-difference Γ-point phonons with their ground state (8 atoms, 6×6×6 k-mesh): 3.9 min on 16 vCPUs (AMD EPYC).", "r²SCAN DFPT permittivity and Born charges with their ground state (8 atoms, 6×6×6 k-mesh, further k-points of its own for the field's response): 3.3 min on 16 vCPUs (Intel Xeon).", "r²SCAN+rVV10 single point with band energies (8 atoms, 5×5×5 k-mesh, bands at 189 k-points): 12 s on 16 vCPUs (AMD EPYC).", "Together these used 2.0 vCPU-hours."]}}